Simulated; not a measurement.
{"formula": "Bi2MnRuO8", "space_group": "Cmmm", "property": "band gap", "method": {"name": "HSE06, without phonons or spin–orbit coupling", "program": "dft", "known_error": "In our tests HSE06 left no gap in two magnets that are measured to have one of about 1 eV or more."}, "notes": ["The calculation keeps the crystal's symmetry, so it could miss a gap that needs orbitals or charges to order, or atoms to pair.", "Spin–orbit coupling, which is left out, can open a gap in a partly filled 4d or 5d shell.", "An atomic sphere holds only a third to three quarters of a 4d or 5d ion's spin.", "The remaining notes are on the crystal's structure and ground state.", "The magnetic orders were compared without spin–orbit coupling, which is strong on Ru, and can change which is lowest.", "r²SCAN+U can choose the wrong magnetic order, or give one to a crystal that really has none."], "caution": "The crystal's structure or ground state is in some doubt; see the notes after the results.", "structure": {"cell": {"a": 6.654, "b": 6.71, "c": 6.709}, "sites": [["Bi", "4k", 0, 0, 0.2491], ["Mn", "2b", 0.5, 0, 0], ["Ru", "2c", 0.5, 0, 0.5], ["O", "4g", 0.2081, 0, 0], ["O", "4h", 0.2103, 0, 0.5], ["O", "8n", 0, 0.3193, 0.2618]], "relaxed_in": "r²SCAN+U (U = 1.7 eV on Mn)", "starting_structure": "a calculated one from the Alexandria database"}, "values": {"band_gap_eV": 0.0, "sizes_of_the_largest_moments_within_atomic_spheres_μB": {"Mn": 3.55, "Ru": 1.16}}, "ground_state": {"method": "r²SCAN+U", "program": "dft", "energy_above_hull_meV_per_atom": 141, "band_gap_eV": 0.0, "band_gap_with_spin_orbit_eV": 0.0, "magnetic_order": "antiferromagnetic", "kind_of_order_is_decided_in_this_method": false}, "notes_on_the_results": {"notes": ["The remaining notes are on the crystal's structure and ground state.", "The crystal comes out as a metal with its U, which suits insulators: a U favours moments, and an order of charges or orbitals that would open a gap can be missed."]}, "run_times": {"this_property": ["HSE06 single point with band energies (24 atoms, 54 k-points, bands at 10 k-points, spin-polarised): 58 s on 16 vCPUs (AMD EPYC).", "HSE06 single point with band energies (24 atoms, 54 k-points, bands at 10 k-points, spin-polarised): 53 s on 32 vCPUs (AMD EPYC).", "PBEsol+U single point, 6 runs (24 atoms, 3×3×3 k-mesh, spin-polarised): 10 to 13 s each on 4 vCPUs (AMD EPYC), summing to 72 s.", "PBEsol+U search for the lowest filling of the orbitals (24 atoms, 3×3×3 k-mesh, spin-polarised, light settings): 1.8 min on 4 vCPUs (AMD EPYC).", "Together these used 56 vCPU-minutes."]}}